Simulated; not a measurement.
{"formula": "Sr2TiO(PO4)2", "space_group": "Cc", "property": "point defect", "of": {"defect": "La on Sr's site", "site": ["Sr", "4a", 0, 0.3758, 0.5]}, "method": {"name": "r²SCAN supercell at one k-point, searched from several starting structures in PBEsol, corrected for its size, and set against HSE06's band edges", "program": "VASP 6.6.1, with our DFT code for the band edges and the permittivity, and pydefect 0.10.1 for the correction"}, "notes": ["Charges from +1 to −1 were calculated, in a supercell of 84 atoms whose images lie 9.8 Å apart. There, at one mean-value k-point, away from Γ, VASP relaxed eleven defect structures with PBEsol, and then, with r²SCAN, the best at each charge that the defect held. A relaxation stops, often at its first step in the second functional, once it is predicted to gain under 4 meV more in the first or 8 meV in the second, and that gain is counted. One that runs out of steps may have up to 50 meV left. The size correction (after Kumagai and Oba) uses a static permittivity of 12 to 22 by axis. Of two sites it is on the one that is lowest at a charge of +1, by 0.00 eV in PBEsol. Its other charges were started only there, and on another site its levels may differ.", "Only the nearest neighbours are listed, so longer bonds may be left out. In such a compound of Ti, HSE06's gap may be too wide as well as too narrow, and the levels' depths err with it. The edges' error also passes into the formation energies of charged states, and of those with a shallow or localised carrier.", "The remaining notes are on the crystal's structure and ground state.", "In a wide-gap oxide of Ti, V, Nb, Ta, Mo or W, the gap in r²SCAN is typically 0 to 15% below the measured edge of absorption, by our tests."], "caution": "Some of these results are doubtful; see the notes after them.", "values": {"host_band_gap_eV": 4.54, "stable_charges": [1, 0], "further_charges_may_be_stable": true, "transition_levels": [{"charges": "+1/0", "above_valence_band_eV": 3.49, "below_conduction_band_eV": 1.04, "kind": "electron localised at the defect"}], "formation_energy_with_fermi_level_at_valence_band_top_eV": {"+1": -3.38, "0": 0.11}, "formation_energy_with_fermi_level_in_mid_gap_eV": -1.11, "growth_for_these_energies": {"favours_the_defect": "most", "chemical_potentials_from_elements_at_0_K_eV": {"La": -5.3, "Sr": -4.04}, "in_equilibrium_with": ["elemental P", "solid TiO₂ from the Materials Project", "solid Sr₃(PO₄)₂ from the Materials Project", "solid LaPO₄ from the Materials Project"]}, "unpaired_electrons": {"+1": 0, "0": 1}, "capture_of_a_carrier": {"charge_before": 0, "captures": "hole", "zero_phonon_line_eV": 3.49, "relaxation_energy_eV": 0.9, "mean_phonon_energy_meV": 92, "huang_rhys_factor": 9.8, "classical_barrier_to_nonradiative_capture_eV": 1.86, "emission_peak_if_radiative_eV": 2.59, "emission_width_at_300_K_eV": 0.7}}, "structure": {"cell": {"a": 7.376, "b": 15.866, "c": 6.767, "beta": 120.54}, "sites": [["Sr", "4a", -0.0018, 0.0444, -0.0021], ["Sr", "4a", 0, 0.3758, 0.5], ["Ti", "4a", 0.2342, 0.2474, 0.2357], ["P", "4a", -0.0007, 0.1626, 0.5003], ["P", "4a", -0.0006, 0.4236, 0.0001], ["O", "4a", 0.0017, 0.2075, 0.0037], ["O", "4a", 0.11, 0.1068, 0.7135], ["O", "4a", 0.1219, 0.3643, 0.214], ["O", "4a", 0.1563, 0.2224, 0.4769], ["O", "4a", 0.1628, 0.4769, 0.9858], ["O", "4a", 0.3371, 0.0233, 0.5168], ["O", "4a", 0.3433, 0.2771, 0.0221], ["O", "4a", 0.3774, 0.1349, 0.2853], ["O", "4a", 0.3889, 0.3935, 0.7876]], "relaxed_in": "r²SCAN", "starting_structure": "a calculated one from the Materials Project"}, "ground_state": {"method": "r²SCAN", "program": "our DFT code", "energy_above_hull_meV_per_atom": 0, "magnetic_order": "none"}, "notes_on_the_results": {"notes": ["Aligned by the mean electrostatic potential, HSE06's valence-band top lies 0.79 eV below r²SCAN's, and its conduction-band bottom 0.48 eV above r²SCAN's, whose gap is 3.26 eV with the supercell's settings. Unless it is said below, a deep level stays put while those edges move, so its depth changes by that edge's shift.", "At the level (+1/0) the electron is localised on a single Ti (one with 6 O neighbours). Its energy is taken from the orbital that it fills, in the distorted cell with that orbital empty, since r²SCAN would spread it out, and moves with the conduction-band bottom from r²SCAN to HSE06. It isn't known whether the defect can turn negative, since no starting structure put a second electron into the first one's distortion.", "At a charge of +1, it has 8 O at 2.46 to 2.67 Å, where Sr had 8 O at 2.52 to 2.73 Å. At a charge of 0 the defect has the localised electron. 89% of its orbital is on one Ti. The Ti's 6 bonds to O, of 1.78 to 2.06 Å, lengthen by between 0.02 and 0.09 Å.", "At a charge of 0 the defect can capture a hole from the valence-band top, which frees 3.49 eV. The atoms then move, by 2.0 amu^½ Å in mass-weighted distance, and give 0.90 eV to phonons, so the emission peaks at 2.59 eV. Of that relaxation, 0.36 eV is the correction for the cell's size, mostly for the ions' polarisation beyond it. The motion and its forces are only those within the cell. By the forces that set off that motion, the phonons' mean energy is 92 meV, and so the Huang–Rhys factor is 9.8. That makes the band 0.68 eV wide at half its height in the cold, and 0.70 eV at 300 K. The two states' parabolas cross 1.9 eV up, which is the classical barrier to capture without light. Any error in HSE06's gap passes into these energies. Stiff modes rule the phonons' mean energy, so the Huang–Rhys factor is a lower bound. The hole is taken from its band's edge, though by this method it first traps itself in this crystal, by 0.93 eV, which would lower the zero-phonon line by as much. In our tests in GaN, this method's emission peaks were 0.15 to 0.9 eV too low.", "Where La has a partly filled d or f shell, its levels are less sure, since r²SCAN misplaces such a shell. At a charge of −1 the extra electrons spread widely from each of the search's usual starting structures that settled in PBEsol, whose conduction band lies too low. So four distorted starting structures were relaxed again at a k-point where that band lies 0.07 eV higher. None gave a settled structure with those electrons localised in the gap. A DX centre isn't ruled out.", "By this method an electron also traps itself in the perfect crystal, by 0.80 eV, so no more than the rest of its depth binds it to the defect.", "O₂ is taken as no richer than at 1000 K and 1 bar, and all else is at 0 K. With the Fermi level less than 3.38 eV above the valence-band top its energy is below zero, so it would form until it had pushed the Fermi level back."], "on_the_method": {"known_error": "Twenty donors' levels were 0.15 eV from measured ones on average, but the seven deeper than 0.1 eV were 0.4 off and the worst 1.4; formation energies were 0.5 eV off for Schottky and Frenkel pairs, nearly all in halides, and a like calculation of neutral oxygen vacancies was 0.8 eV off."}}, "run_times": {"this_property": ["Our DFT code, r²SCAN single point (28 atoms, 36 k-points): 34 s on 4 vCPUs (Intel Xeon).", "Our DFT code, r²SCAN single point (28 atoms, 120 k-points): 10 s on 16 vCPUs (AMD EPYC).", "Our DFT code, HSE06 single point with band energies (28 atoms, 20 k-points, bands at 1 k-point): 56 s on 16 vCPUs (AMD EPYC).", "Our DFT code, r²SCAN single point with band energies (28 atoms, 60 k-points, bands at 4 k-points): 17 s on 16 vCPUs (Intel Xeon).", "Our DFT code, r²SCAN DFPT Γ-point phonons, permittivity and Born charges with their ground state (28 atoms, 36 k-points, further k-points of its own for the field's response): 4.5 min on 16 vCPUs (Intel Xeon).", "pydefect, finite-size charge corrections, 14 runs: 1 to 3 s each on 4 vCPUs (AMD EPYC), summing to 35 s.", "Its runs, timed or not, include those on the perfect crystal, and any on an element, but not those behind its hull of competing phases."]}}